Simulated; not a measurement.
{"formula": "ScPdPtGa", "space_group": "F-43m", "property": "surface energy and work function", "of": {"face": "(1 1 1)", "terminations": ["half a plane of Pd, with Sc at 0.92 Å beneath it as cut", "half a plane of Pd, with Ga at 0.92 Å beneath it as cut"]}, "method": {"name": "r²SCAN on a slab", "program": "dft", "known_error": "In our r²SCAN tests, work functions were 0.2 eV too low on average and up to 0.7 (37 faces of 16 crystals), and five elements' mean surface energies within 21% of measurement; compounds' are untested."}, "notes": ["The surface stress is rough: in our test on one face of a metal, it went from 0.8 to 1.9 N/m with the mesh and the thickness.", "The cut leaves half of one plane on each side, and a face that ends in a whole plane can have very different values.", "The cut breaks 17.2 Pd–Pt (3.17 Å), 17.2 Sc–Ga (3.17 Å), 11.5 Pd–Ga (2.75 Å), 11.5 Sc–Pd (2.75 Å), 5.7 Pt–Ga (2.75 Å) and 5.7 Sc–Pt (2.75 Å) bonds per nm², for the two new faces together.", "The slab's two sides differ, so its energy and stress are their means, and any pair of numbers is in the order of the terminations.", "The slab is bare and stoichiometric. A learned potential (PET-OMat) chose its cut and starting positions, from which r²SCAN relaxed it, with its middle held. A reconstruction may have been missed, and no other thickness was tried.", "The values leave out spin–orbit coupling."], "values": {"mean_surface_energy_J_per_m2": 1.4, "work_function_eV": [3.53, 4.48], "mean_tensile_surface_stress_averaged_over_directions_N_per_m": 1.8, "outer_atoms_move_out_from_slab_middle_A": [{"Pd": -0.37}, {"Pd": -0.37}]}, "structure": {"cell": {"a": 6.345}, "sites": [["Sc", "4a", 0, 0, 0], ["Pd", "4c", 0.25, 0.25, 0.25], ["Pt", "4d", 0.75, 0.75, 0.75], ["Ga", "4b", 0.5, 0.5, 0.5]], "relaxed_in": "r²SCAN", "starting_structure": "a calculated one from the Alexandria database", "slab": {"atoms": 32, "thickness_A": 14.7, "surface_cell": {"a": 4.49, "b": 7.77, "gamma": 90.0}}}, "ground_state": {"method": "r²SCAN", "program": "dft", "energy_above_hull_meV_per_atom": 36, "magnetic_order": "none"}, "notes_on_the_results": {"notes": ["Another cut of this face gives 1.39 J/m², as the mean of its two sides."]}, "run_times": {"this_property": ["The learned potential PET-OMat, first guess at the structure, which DFT may not use (4 atoms): 13 s on 4 vCPUs (AMD EPYC).", "The learned potential PET-OMat, screening and relaxations of candidate slabs, 3 runs (at most 112 atoms): from 31 s (1 face) to 3.4 min (8 faces) on 16 vCPUs (AMD EPYC), summing to 4.5 min.", "r²SCAN relaxation in a fixed cell, 6 runs (cell with vacuum): from 22 s (16 atoms, 81 k-points, 4 steps) to 2.6 min (40 atoms, 45 k-points, 5 steps) on 16 vCPUs (Intel Xeon), summing to 9.7 min.", "r²SCAN single point, 8 runs: from 17 s (16 atoms, 169 k-points, cell with vacuum) to 2.9 min (32 atoms, 91 k-points, cell with vacuum) on 16 vCPUs (Intel Xeon), summing to 13 min.", "r²SCAN single point, 4 runs: from 2.0 min (4 atoms, 3,042 k-points) to 2.9 min (4 atoms, 3,393 k-points) on 4 vCPUs (Intel Xeon), summing to 9.5 min.", "Together these used 8.0 vCPU-hours.", "These runs were for 6 cuts of its faces together."]}}